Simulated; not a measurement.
{"formula": "Mn5NiRh4", "space_group": "P4/mmm", "property": "relaxed structure and formation energy", "method": {"name": "r²SCAN", "program": "dft", "known_error": "On magnetic metals in our tests, it missed measured formation enthalpies by 0.08 eV per atom and volumes by 2% on average. Its competing phases and elements may have used any of our builds. Put on one zero, their energies agreed within 0.13 meV per atom in nine of ten, but about one magnetic run in fifty ended in another state."}, "notes": ["A learned potential took the relaxation's first steps, and DFT finished it. No distortion of lower symmetry was looked for, except any that an order of spins or orbitals brings, so the crystal may be unstable against one.", "The hull is built from a list of measured and predicted phases of these elements, in the same method. Most of those were relaxed by a learned potential and then loosely by DFT, which in a few left the potential's cell as it was.", "In our tests the cohesive energies of 22 transition metals missed by 0.4 eV per atom on average, and a compound carries its elements' errors in proportion.", "The states at the Fermi level are averaged over about 0.1 eV.", "A label such as Mn1 counts that element's sites, in the structure's order.", "The formation energy is relative to antiferromagnetic δ-Mn (lower in r²SCAN than its usual form), ferromagnetic fcc Ni and fcc Rh.", "Our list of phases has no other structure of this formula, so none was compared.", "r²SCAN can give a metal moments that are too large, or that the real one lacks, and can choose the wrong order.", "r²SCAN's large moments on Mn made several metals' volumes over 5% too large in our tests."], "structure": {"cell": {"a": 3.01, "c": 15.001}, "sites": [["Mn", "1a", 0, 0, 0], ["Mn", "2g", 0, 0, 0.2023], ["Mn", "2g", 0, 0, 0.4045], ["Ni", "1d", 0.5, 0.5, 0.5], ["Rh", "2h", 0.5, 0.5, 0.101], ["Rh", "2h", 0.5, 0.5, 0.3035]], "relaxed_in": "r²SCAN", "before_relaxation": {"source": "a guess, made by putting other elements into another crystal's structure, and relaxing or resizing it with learned potentials", "space_group": "P4/mmm", "cell": {"a": 3.022, "c": 14.92}, "sites": [["Mn", "1a", 0, 0, 0], ["Mn", "2g", 0, 0, 0.2033], ["Mn", "2g", 0, 0, 0.405], ["Ni", "1d", 0.5, 0.5, 0.5], ["Rh", "2h", 0.5, 0.5, 0.1018], ["Rh", "2h", 0.5, 0.5, 0.3058]]}}, "values": {"formation_energy_eV_per_atom": -0.395, "energy_above_hull_meV_per_atom": 8, "cohesive_energy_eV_per_atom": 4.65, "band_gap_eV": 0.0, "states_at_fermi_level_per_eV_per_atom": 0.65, "unenhanced_sommerfeld_coefficient_mJ_per_K2_per_mol_of_atoms": 1.54, "density_g_per_cm3": 9.1, "volume_Å3_per_atom": 13.59, "magnetic_order": "ferromagnetic", "kind_of_order_is_decided_in_this_method": true, "net_moment_μB_per_formula_unit": 21.61, "dimensions_of_bonding": 3, "is_polar": false, "nearest_neighbours_Å": {"Mn–Ni": 2.57, "Mn–Rh": 2.61}, "neighbours": {"Mn1": "8 Rh at 2.61 Å and 6 Mn (4 at 3.01 and 2 at 3.03 Å)", "Mn2": "8 Rh (4 at 2.61 and 4 at 2.62 Å) and 6 Mn (4 at 3.01 and 2 at 3.03 Å)", "Mn3": "4 Ni at 2.57 Å, 4 Rh at 2.61 Å and 6 Mn (1 at 2.87, 4 at 3.01 and 1 at 3.03 Å)", "Ni": "8 Mn at 2.57 Å, 2 Rh at 2.95 Å and 4 Ni at 3.01 Å", "Rh1": "8 Mn (4 at 2.61 and 4 at 2.62 Å) and 6 Rh (4 at 3.01, 1 at 3.03 and 1 at 3.04 Å)", "Rh2": "8 Mn at 2.61 Å, 1 Ni at 2.95 Å and 5 Rh (4 at 3.01 and 1 at 3.04 Å)"}, "lowest_mixture_of_other_formulas": [{"formula": "Mn6NiRh5", "space_group": "Immm", "share_of_atoms": 0.9, "formation_energy_eV_per_atom": -0.406, "structure_is_by_analogy": true}, {"formula": "Mn2NiRh", "space_group": "Fm-3m", "share_of_atoms": 0.1, "formation_energy_eV_per_atom": -0.378, "structure_is_by_analogy": true}], "energy_above_that_mixture_meV_per_atom": 8}, "notes_on_the_results": {"notes": ["The relaxed crystal is itself among the listed phases, one built by analogy with a form of NiRh₄Zn₅."]}, "run_times": {"relaxation_and_ground_state": ["The learned potential PET-OMat, first guess at the structure, which DFT may not use (10 atoms): 8 s on 4 vCPUs (AMD EPYC).", "r²SCAN single point, 9 runs (10 atoms, spin-polarised): from 8 s (64 k-points) to 21 s (512 k-points, light settings) on 4 vCPUs (AMD EPYC), summing to 2.3 min.", "r²SCAN single point, 24 runs (spin-polarised): from 11 s (10 atoms, 676 k-points) to 66 s (40 atoms, 128 k-points, light settings) on 16 vCPUs, summing to 7.5 min.", "r²SCAN relaxation, 6 runs (spin-polarised): from 12 s (10 atoms, 288 k-points, 5 steps) to 31 s (20 atoms, 144 k-points, 6 steps) on 16 vCPUs, summing to 2.3 min.", "r²SCAN single point with band energies (10 atoms, 676 k-points, bands at 169 k-points, spin-polarised): 30 s on 16 vCPUs (AMD EPYC).", "Together these used 2.9 vCPU-hours."]}}